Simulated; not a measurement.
{"formula": "Ni12CuGe3", "space_group": "P4/mmm", "property": "plasma frequency and Fermi velocity", "method": {"name": "r²SCAN", "program": "The DFT code and BoltzTraP2 26.3.1", "known_error": "In our tests on 28 metals, its plasma frequencies missed the measured ones by 13% in the median and were mostly too high, most of all in the magnets Fe and FeSn, at 1.7 and 2.6 times the measured."}, "notes": ["BoltzTraP2 interpolated the bands from 784 irreducible k-points. The sums over the Fermi surface are at 300 K, without spin–orbit coupling. The plasma frequency is Drude's, unscreened. All electrons are taken to have one mean free path λ, which isn't calculated. Correlations that make electrons heavier are left out.", "These are the figures of the magnetic order that is given, and can change much with that order.", "The remaining notes are on the crystal's structure and ground state.", "r²SCAN can give a metal moments that are too large, or that the real one lacks, and can choose the wrong order."], "caution": "The crystal's structure or ground state is in some doubt; see the notes after the results.", "values": {"plasma_frequency_eV": 2.66, "rms_fermi_velocity_1e5_m_per_s": 1.96, "resistivity_times_mean_free_path_1e-16_ohm_m2": 16.2, "lowest_plasma_frequency_eV": 2.01, "highest_plasma_frequency_eV": 2.93, "resistivity_times_mean_free_path_along_best_axis_1e-16_ohm_m2": 13.6, "resistivity_times_mean_free_path_along_worst_axis_1e-16_ohm_m2": 26.3, "spin_polarisation_of_current_percent": 8}, "structure": {"cell": {"a": 3.53, "c": 14.079}, "sites": [["Ni", "1a", 0, 0, 0], ["Ni", "1b", 0, 0, 0.5], ["Ni", "2g", 0, 0, 0.2504], ["Ni", "4i", 0, 0.5, 0.1235], ["Ni", "4i", 0, 0.5, 0.3742], ["Cu", "1c", 0.5, 0.5, 0], ["Ge", "1d", 0.5, 0.5, 0.5], ["Ge", "2h", 0.5, 0.5, 0.2461]], "relaxed_in": "r²SCAN", "starting_structure": "a calculated one from the Alexandria database"}, "ground_state": {"method": "r²SCAN", "program": "dft", "energy_above_hull_meV_per_atom": 27, "magnetic_order": "ferromagnetic", "kind_of_order_is_decided_in_this_method": false}, "notes_on_the_results": {"notes": ["The plasma frequency is 2.93 eV in the ab plane and 2.01 along c, with a root mean square of 2.66.", "The resistivity times λ is 13.6 × 10⁻¹⁶ Ω m² in the ab plane and 26.3 along c, with a harmonic mean of 16.2.", "The mean plasma frequency is 1.96 eV for the majority spin and 1.81 eV for the minority spin, which add in squares. In these sums the two spins have 0.12 and 0.65 states per eV and atom, with root-mean-square velocities of 3.61 and 1.45 × 10⁵ m/s. With one relaxation time, the current's spin polarisation is 8%, in favour of the majority spin.", "The remaining notes are on the crystal's structure and ground state.", "The magnetic order is undecided, since the lowest states are too close to rank with confidence."]}, "run_times": {"this_property": ["r²SCAN single point with band energies, 13 runs (16 atoms, 1,352 k-points, spin-polarised): from 43 s (bands at 154 k-points) to 2.4 min (bands at 160 k-points) on 16 vCPUs, summing to 16 min.", "BoltzTraP2, band interpolation and Boltzmann transport, 4 runs (16 atoms, 28 bands): from 6 s (57 irreducible k-points) to 12 s (784 irreducible k-points) on 4 vCPUs (Intel Xeon), summing to 32 s.", "Together these used 4.4 vCPU-hours."]}}